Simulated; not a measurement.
{"formula": "LiSnVCl6", "space_group": "P-31c", "property": "magnetic ground state among collinear orders", "method": {"name": "r²SCAN+U (U = 1 eV on V)", "program": "dft", "known_error": "On oxides and halides with a U in our tests, it told rightly whether a magnet has a net moment or is an antiferromagnet in 158 of 184, missed measured ordered moments by 0.3 μB on average, and gave an order to 10 of 11 that really have none. Its competing phases and elements may have used any of our builds. Put on one zero, their energies agreed within 0.13 meV per atom in nine of ten, but about one magnetic run in fifty ended in another state."}, "notes": ["The moments are spins alone, and a site's is that within a sphere whose radius is about 0.4 of its atom's shortest bond.", "The values with spin–orbit coupling rest on a further run, with no atom moved and the spins started along c. All the others leave it out.", "In our tests on five chlorides and bromides, the gap in r²SCAN with a U was up to 1.5 eV too narrow."], "caution": "Some of these results are doubtful; see the notes after them.", "structure": {"cell": {"a": 6.425, "c": 12.072}, "sites": [["Li", "2c", "1/3", "2/3", 0.25], ["Sn", "2b", 0, 0, 0], ["V", "2d", "2/3", "1/3", 0.25], ["Cl", "12i", 0.0172, 0.3696, 0.6368]], "relaxed_in": "r²SCAN+U (U = 1 eV on V)", "starting_structure": "a calculated one from the Alexandria database"}, "values": {"magnetic_order": "antiferromagnetic", "kind_of_order_is_decided_in_this_method": true, "net_moment_μB_per_formula_unit": 0.0, "site_moments_μB": {"V": [1.76, -1.76]}, "with_spin_orbit": {"sizes_of_spin_moments_μB": {"V": 1.76}}, "without_it_on_the_same_k_points": {"sizes_of_spin_moments_μB": {"V": 1.76}}, "list_of_orders": [{"order": "the ground state's order (spins opposed in none of the V–V pairs at 6.42 Å and all at 7.08 Å)", "energy_meV_per_magnetic_atom": -0.4}, {"order": "spins opposed in none of the V–V pairs at 6.42 Å and half at 7.08 Å", "energy_meV_per_magnetic_atom": -0.2}, {"order": "parallel spins", "energy_meV_per_magnetic_atom": 0}, {"order": "spins opposed in 2/3 of the V–V pairs at 6.42 Å and 1/3 at 7.08 Å", "energy_meV_per_magnetic_atom": 0.3}]}, "ground_state": {"method": "r²SCAN+U", "program": "dft", "energy_above_hull_meV_per_atom": 44}, "notes_on_the_results": {"notes": ["By their coarse meshes of k-points, the list's energies can be several meV off.", "The lowest orders that were compared lie within 1 meV per magnetic atom of each other, so in this method the crystal would order only below about 10 K, if at all, unless other pairs of spins couple more strongly.", "Spins are parallel out to 6.42 Å, and opposed in all of the V–V pairs at 7.08 Å and in all at 9.56 Å. The spins form alternating (001) layers, 6.0 Å apart. With its spins parallel, the net moment is 2.00 μB per formula unit, which counts the spin outside the spheres too.", "This is the lowest state found from seven collinear starts. The list's distances and energies, per V, are from rougher runs with fewer k-points, on the structure relaxed from parallel spins. With the full k-points, and relaxed only where that promised a gain, this state lies 0.5 meV per V below parallel spins. Relaxing this order promised next to no gain, so its structure is the one to which the parallel start relaxed. The list leaves out further states, from +0.3 up.", "The electrons with a U may settle in several states, and this is the lowest that a search found in this cell."]}}